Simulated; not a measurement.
{"formula": "KHgI3·H2O", "space_group": "Pna2_1", "property": "relaxed structure and formation energy", "method": {"name": "r²SCAN+rVV10", "program": "dft"}, "notes": ["The values with spin–orbit coupling rest on a further run, with no atom moved. All the others leave it out.", "The hull is built from a list of measured and predicted phases of these elements, in the same method. Most of those were relaxed by a learned potential and then loosely by DFT, which in a few left the potential's cell as it was.", "The formation energy leaves out zero-point energy, which matters with so much hydrogen.", "A label such as H1 counts that element's sites, in the structure's order.", "Our list of phases has no other structure of this formula, so none was compared.", "The gap in r²SCAN+rVV10 is typically 20 to 30% too narrow, by our tests.", "With spin–orbit coupling a gap in r²SCAN+rVV10 is usually too narrow, so it needn't be nearer the real one than the gap without."], "caution": "Some of these results are doubtful; see the notes after them.", "structure": {"cell": {"a": 8.589, "b": 9.114, "c": 11.512}, "sites": [["K", "4a", 0.0432, 0.1683, 0], ["Hg", "4a", 0.2409, 0.693, 0.1508], ["O", "4a", 0.1488, 0.5906, 0.5142], ["H", "4a", 0.1334, 0.5498, 0.5913], ["H", "4a", 0.1179, 0.5118, 0.4625], ["I", "4a", 0.0044, 0.7763, 0.9886], ["I", "4a", 0.2284, 0.4256, 0.8044], ["I", "4a", 0.2389, 0.4031, 0.2121]], "relaxed_in": "r²SCAN+rVV10", "before_relaxation": {"source": "a calculated one from the Materials Project", "space_group": "Pna2_1", "cell": {"a": 8.697, "b": 9.642, "c": 11.982}, "sites": [["K", "4a", 0.0566, 0.1551, 0], ["Hg", "4a", 0.2451, 0.703, 0.1425], ["O", "4a", 0.1224, 0.5998, 0.5075], ["H", "4a", 0.0643, 0.5668, 0.5726], ["H", "4a", 0.1004, 0.5306, 0.45], ["I", "4a", 0.0039, 0.7729, 0.9852], ["I", "4a", 0.2362, 0.4151, 0.7994], ["I", "4a", 0.2368, 0.4221, 0.2049]]}}, "values": {"formation_energy_eV_per_atom": -0.955, "energy_above_hull_meV_per_atom": 0, "cohesive_energy_eV_per_atom": 2.65, "band_gap_eV": 2.05, "gap_is_direct": true, "least_direct_gap_eV": 2.05, "density_g_per_cm3": 4.71, "volume_Å3_per_atom": 28.16, "magnetic_order": "none", "formation_energy_with_spin_orbit_eV_per_atom": -0.952, "band_gap_with_spin_orbit_eV": 1.8, "least_direct_gap_with_spin_orbit_eV": 1.8, "dimensions_of_bonding": 3, "is_polar": true, "nearest_neighbours_Å": {"O–H": 0.97, "Hg–I": 2.73, "K–O": 2.74, "H–I": 2.82}, "neighbours": {"K": "2 O at 2.74 and 2.75 Å (141° apart) and 5 I at 3.59 to 3.66 Å", "Hg": "4 I at 2.73 to 2.95 Å [HgI₄ tetrahedron, angles 96 to 125°]", "O": "2 H at 0.97 Å (104° apart) and 2 K at 2.74 and 2.75 Å (K–O–K 112°)", "H1 and H2": "1 O at 0.97 Å, facing 1 I at 2.82 to 2.84 Å (O–H···I 136 to 155°)", "I1": "1 H at 2.84 Å (bonded to another atom), 2 Hg at 2.86 and 2.95 Å (Hg–I–Hg 99°) and 1 K at 3.59 Å", "I2 and I3": "1 Hg at 2.73 to 2.77 Å and 2 K at 3.62 to 3.66 Å"}, "lowest_mixture_of_other_formulas": [{"formula": "K3Hg2I7", "space_group": "Pmc2_1", "share_of_atoms": 0.5, "formation_energy_eV_per_atom": -1.018, "structure_is_by_analogy": true}, {"formula": "H2O", "space_group": "R-3", "share_of_atoms": 0.375, "formation_energy_eV_per_atom": -1.067, "structure_is_from": "the Materials Project"}, {"formula": "HgI2", "space_group": "Cmc2_1", "share_of_atoms": 0.125, "formation_energy_eV_per_atom": -0.332, "structure_is_from": "the Materials Project"}], "energy_above_that_mixture_meV_per_atom": -4}, "notes_on_the_results": {"notes": ["DFT reaches this structure both by itself and after a learned potential has taken the relaxation's first steps. No distortion of lower symmetry was looked for, except any that an order of spins or orbitals brings, so the crystal may be unstable against one.", "Through its 4 I, Hg shares corners with 2 Hg (Hg–I–Hg 99°). That count leaves out K and O.", "The formation energy is relative to bcc K, solid Hg, O₂ molecules, H₂ molecules and solid I₂.", "The relaxed crystal is itself among the listed phases, one from the Materials Project, and the Materials Project or the COD lists a sample in its space group.", "No moments survive from a start with parallel spins.", "The band gap is direct, at Γ.", "Its band edges weren't searched for again with spin–orbit coupling, so its gap with that may be too wide."], "on_the_method": {"known_error": "On compounds with a large volume per atom in our tests, it missed measured formation enthalpies by 0.06 eV per atom and volumes by 1.7% on average. Its competing phases and elements may have used any of our builds. Put on one zero, their energies agreed within 0.13 meV per atom in nine of ten, but about one magnetic run in fifty ended in another state."}}, "run_times": {"relaxation_and_ground_state": ["The learned potential PET-MAD, first guess at the structure, which DFT may not use (32 atoms): 14 s on 4 vCPUs (AMD EPYC).", "r²SCAN+rVV10 single point, 3 runs (32 atoms): from 23 s (12 k-points, spin-polarised) to 27 s (54 k-points) on 16 vCPUs (AMD EPYC), summing to 76 s.", "r²SCAN+rVV10 single point (32 atoms, 8 k-points): 29 s on 4 vCPUs (AMD EPYC).", "r²SCAN+rVV10 relaxation, 2 runs (32 atoms, 8 steps): 42 s (8 k-points) and 43 s (12 k-points) on 16 vCPUs (AMD EPYC).", "r²SCAN+rVV10 single point with band energies, 2 runs (32 atoms, 18 k-points): 18 s (bands at 4 k-points) and 52 s (bands at 47 k-points) on 16 vCPUs (AMD EPYC).", "r²SCAN+rVV10+SOC single point with band energies (32 atoms, 8 k-points, bands at 13 k-points): 98 s on 16 vCPUs (AMD EPYC).", "Together these used 91 vCPU-minutes."]}}